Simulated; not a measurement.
{"formula": "Mg6Co16Si7", "space_group": "Fm-3m", "property": "electric field gradients and quadrupole couplings", "method": {"name": "r²SCAN", "program": "dft", "known_error": "In our tests on 74 crystals, none a known magnet or with a U, 83 quadrupole couplings lay typically 10% from the measured ones, but small ones can be far off, and in four salts with nearly degenerate d orbitals Fe's Mössbauer splittings were mostly 1.6 to 3 times too large."}, "notes": ["The gradients are for atoms at rest. Vzz is the tensor's principal value of largest size. A coupling is the size of eQVzz/h, for the isotope's tabulated quadrupole moment Q (Stone, IAEA, INDC(NDS)-0833, 2021). A site's number counts its element's sites in the structure's order.", "The gradients are those of the magnetic state, whose order, uneven filling of the orbitals or slight distortion can give a site a gradient or an asymmetry that the structure's symmetry forbids. Where it makes a site's atoms differ, the largest is given. An NQR line leaves out the hyperfine field of that order, which would split it.", "The remaining notes are on the crystal's structure and ground state.", "r²SCAN puts the magnetic metals Cr, Fe and Co too low in energy beside many of their compounds, so one that has been made can seem unstable, most of all where that element is among its competing phases.", "r²SCAN can give a metal moments that are too large, or that the real one lacks, and can choose the wrong order."], "structure": {"cell": {"a": 11.232}, "sites": [["Mg", "24e", 0.2961, 0, 0], ["Co", "32f", 0.1182, 0.1182, 0.1182], ["Co", "32f", 0.3267, 0.3267, 0.3267], ["Si", "4a", 0, 0, 0], ["Si", "24d", 0, 0.25, 0.25]], "relaxed_in": "r²SCAN", "starting_structure": "a guess, made by putting other elements into another crystal's structure, and relaxing or resizing it with learned potentials"}, "values": {"sites": {"Mg": {"Vzz_1e21_V_per_m2": 0.75, "asymmetry": 0.0, "isotope": "25Mg", "quadrupole_coupling_size_MHz": 3.59, "highest_NQR_line_MHz": 1.08}, "Co1": {"Vzz_1e21_V_per_m2": 0.64, "asymmetry": 0.0, "Vzz_axis": "along ⟨111⟩ (towards a neighbouring Si)", "isotope": "59Co", "quadrupole_coupling_size_MHz": 6.47, "highest_NQR_line_MHz": 1.39}, "Co2": {"Vzz_1e21_V_per_m2": 3.19, "asymmetry": 0.0, "Vzz_axis": "along ⟨111⟩", "isotope": "59Co", "quadrupole_coupling_size_MHz": 32.4, "highest_NQR_line_MHz": 6.95}, "Si1": {"Vzz_1e21_V_per_m2": 0.0}, "Si2": {"Vzz_1e21_V_per_m2": -4.03, "asymmetry": 0.18}}}, "ground_state": {"method": "r²SCAN", "program": "dft", "energy_above_hull_meV_per_atom": 6, "magnetic_order": "antiferromagnetic"}, "notes_on_the_results": {"notes": ["By Löwdin's projections, Co1's d orbitals hold 8.01 electrons, and dxy + dx²−y² − (dxz + dyz)/2 − dz² is +0.20, with z along the axis of Vzz; Co2's d orbitals hold 8.02 electrons, and dxy + dx²−y² − (dxz + dyz)/2 − dz² is −0.05, with z along the axis of Vzz. These counts move charge from anions to cations, so they compare only between sites with like neighbours, and to about 0.03 electron. A positive imbalance makes Vzz more positive, but uneven p orbitals, which aren't counted, often outweigh it.", "At Mg and Si2, a coarser mesh of k-points may change the gradient by up to a quarter, or by 0.04 × 10²¹ V/m² where it is small."]}, "run_times": {"this_property": ["r²SCAN single point with electric field gradients, 2 runs (29 atoms, spin-polarised): 49 s (7×7×7 k-mesh) and 68 s (6×6×6 k-mesh) on 16 vCPUs.", "r²SCAN single point (29 atoms, 7×7×7 k-mesh, spin-polarised): 77 s on 16 vCPUs (AMD EPYC).", "Together these used 52 vCPU-minutes."]}}